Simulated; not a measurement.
{"formula": "GdAl2", "space_group": "Fd-3m", "property": "surface energy and work function", "of": {"face": "(1 1 0)", "terminations": ["GdAl, with Al at 1.40 Å beneath it as cut", "Al, with GdAl at 1.40 Å beneath it as cut"]}, "method": {"name": "r²SCAN on a slab", "program": "dft", "known_error": "In our r²SCAN tests on four faces of Fe and Ni, work functions were 0.25 to 1.0 eV too low, and Fe's mean surface energy matched measurement; other magnets' are untested."}, "notes": ["The slab was started in the crystal's magnetic order, and no other was tried at the face.", "The surface stress is rough: in our test on one face of a metal, it went from 0.8 to 1.9 N/m with the mesh and the thickness.", "The moments are sizes, for each element's outermost atoms, however deep those lie. Each is within a sphere whose radius is about 0.4 of its atom's shortest bond, so a change in that bond at the face changes the value by that alone.", "The cut breaks 31.8 Gd–Al (3.27 Å), 13.6 Al–Al (2.79 Å) and 4.5 Gd–Gd (3.42 Å) bonds per nm², for the two new faces together.", "The slab's two sides differ, so its energy and stress are their means, and any pair of numbers is in the order of the terminations.", "The slab is bare and stoichiometric. A learned potential (PET-OMat, with Tb for Gd) chose its cut and starting positions, from which r²SCAN relaxed it, with its middle held. A reconstruction may have been missed, and no other thickness was tried.", "The remaining notes are on the crystal's structure and ground state.", "r²SCAN can choose the wrong magnetic order in a metal."], "values": {"mean_surface_energy_J_per_m2": 1.45, "work_function_eV": [3.54, 4.35], "mean_tensile_surface_stress_averaged_over_directions_N_per_m": 0.8, "outer_atoms_move_out_from_slab_middle_A": [{"Gd": -0.06, "Al": -0.07}, {"Al": -0.14}], "moment_within_spheres_of_topmost_atoms_μB": [{"Gd": 7.47}, {"Gd": 7.36}], "their_moment_within_spheres_in_the_crystal_μB": [{"Gd": 7.34}, {"Gd": 7.34}]}, "structure": {"origin_choice": 2, "cell": {"a": 7.889}, "sites": [["Gd", "8a", 0.125, 0.125, 0.125], ["Al", "16d", 0.5, 0.5, 0.5]], "relaxed_in": "r²SCAN", "starting_structure": "a calculated one from the Materials Project", "slab": {"atoms": 24, "thickness_A": 11.2, "surface_cell": {"a": 5.58, "b": 7.89, "gamma": 90.0}}}, "ground_state": {"method": "r²SCAN", "program": "dft", "energy_above_hull_meV_per_atom": 0, "magnetic_order": "ferromagnetic"}, "notes_on_the_results": {"notes": ["Another cut of this face gives 1.39 J/m²."]}, "run_times": {"this_property": ["The learned potential PET-OMat, first guess at the structure, which DFT may not use (6 atoms): 9 s on 4 vCPUs (Intel Xeon).", "The learned potential PET-OMat, screening and relaxations of candidate slabs, 3 runs (at most 96 atoms): from 28 s (1 face) to 92 s (7 faces) on 16 vCPUs (AMD EPYC), summing to 2.5 min.", "r²SCAN relaxation in a fixed cell, 2 runs (spin-polarised, cell with vacuum, 5 steps): 70 s (18 atoms, 49 k-points) and 2.5 min (24 atoms, 35 k-points) on 4 vCPUs (AMD EPYC 9R45).", "r²SCAN relaxation in a fixed cell, 5 runs (spin-polarised, cell with vacuum): from 31 s (18 atoms, 49 k-points, 4 steps) to 2.5 min (36 atoms, 28 k-points, 5 steps) on 16 vCPUs (AMD EPYC), summing to 6.5 min.", "r²SCAN single point, 7 runs (spin-polarised): from 50 s (18 atoms, 100 k-points, cell with vacuum) to 7.5 min (24 atoms, 70 k-points, cell with vacuum) on 4 vCPUs, summing to 22 min.", "r²SCAN single point (36 atoms, 60 k-points, spin-polarised, cell with vacuum): 10 s on one H100 GPU.", "r²SCAN single point, 5 runs (spin-polarised): from 36 s (18 atoms, 100 k-points, cell with vacuum) to 94 s (36 atoms, 49 k-points, cell with vacuum) on 16 vCPUs (AMD EPYC), summing to 5.7 min.", "Together these used 5.6 vCPU-hours and 10 s of an H100.", "These runs were for 7 cuts of its faces together."]}}